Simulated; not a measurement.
{"formula": "Y3ZnGa", "space_group": "Cmcm", "property": "electric field gradients and quadrupole couplings", "method": {"name": "r²SCAN", "program": "dft", "known_error": "These runs use the DFT code's usual PAW data, as the ground state did."}, "notes": ["The gradients are for atoms at rest. Vzz is the tensor's principal value of largest size. A coupling is the size of eQVzz/h, for the isotope's tabulated quadrupole moment Q (Stone, IAEA, INDC(NDS)-0833, 2021). A site's number counts its element's sites in the structure's order.", "The gradients are those of the magnetic state, whose order, uneven filling of the orbitals or slight distortion can give a site a gradient or an asymmetry that the structure's symmetry forbids. Where it makes a site's atoms differ, the largest is given. An NQR line leaves out the hyperfine field of that order, which would split it."], "caution": "Some of these results are doubtful; see the notes after them.", "values": {"sites": {"Y1": {"Vzz_1e21_V_per_m2": 1.44, "asymmetry": 0.25}, "Y2": {"Vzz_1e21_V_per_m2": 0.65, "asymmetry": 0.57}, "Y3": {"Vzz_1e21_V_per_m2": 1.38, "asymmetry": 0.51}, "Zn": {"Vzz_1e21_V_per_m2": -0.69, "asymmetry": 0.01, "isotope": "67Zn", "quadrupole_coupling_size_MHz": 2.04, "highest_NQR_line_MHz": 0.612}, "Ga": {"Vzz_1e21_V_per_m2": -1.03, "asymmetry": 0.01, "Vzz_axis": "along b", "isotope": "69Ga", "quadrupole_coupling_size_MHz": 4.28, "highest_NQR_line_MHz": 2.14}}}, "structure": {"cell": {"a": 5.04, "b": 19.464, "c": 5.079}, "sites": [["Y", "4c", 0, 0.0672, 0.25], ["Y", "4c", 0, 0.2497, 0.25], ["Y", "4c", 0, 0.432, 0.25], ["Zn", "4c", 0, 0.8429, 0.25], ["Ga", "4c", 0, 0.6598, 0.25]], "relaxed_in": "r²SCAN", "starting_structure": "a calculated one from the Alexandria database"}, "ground_state": {"method": "r²SCAN", "program": "dft", "energy_above_hull_meV_per_atom": 54, "magnetic_order": "antiferromagnetic"}, "notes_on_the_results": {"notes": ["At Y1, Y2, Y3 and Zn, a coarser mesh of k-points may change the gradient by up to a quarter, or by 0.04 × 10²¹ V/m² where it is small.", "The remaining notes are on the crystal's structure and ground state.", "Only some starts reach its moments, and DFT often gives such a metal moments that the real one lacks, so this one's may not be real."]}, "run_times": {"this_property": ["r²SCAN single point with electric field gradients (20 atoms, 384 k-points, spin-polarised): 3.2 min on 16 vCPUs (Intel Xeon).", "r²SCAN single point with electric field gradients on a coarser k-mesh as a check (20 atoms, 192 k-points, spin-polarised): 2.0 min on 16 vCPUs (Intel Xeon).", "Together these used 83 vCPU-minutes."]}}